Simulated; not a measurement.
{"subject": "A step of wet etching: the Si–O bond of Si(OH)₂–O in the ring Si(OH)₂O(Si(OH)₂O)₂, attacked in water by H₃O⁺ (hydrolysis), with 3 further water molecules", "context": "The cluster is a free molecule that stands for one site of strained SiO₂, with no lattice to hold it. The etchant is met in acid baths. Clusters and etchants are crossed systematically, so this needn't be a workable etch, and one step's rate isn't a film's etch rate.", "cluster_smiles": "O[Si]1(O)O[Si](O)(O)[O:2][Si:1](O)(O)O1", "etchant_smiles": "[OH3+:3]", "numbered_atoms": "1 is the centre, 2 leaves it, and 3 or an atom like it attacks. Protons on N, O, S and halogens are free to move, so the names are of the starting forms.", "total_charge": 1, "method": {"search": "A learned potential (OrbMol-v2), with a correction for the solvent that we fitted to DFT, searched at random for the complexes, intermediates and saddles, with protons passing directly or by way of the other molecules. It kept only paths on which the named etchant breaks the named bond, though a water may bind the centre too, and which leave the cluster's other bonds whole. So an attack by another of the molecules, on another bond or on a capping group may be faster. Most of that search ran on a quicker network that we taught to copy the potential, which then refined the lowest. All structures are closed shells, so no path by way of radicals, or of the solid's own electrons and holes, was searched.", "structures_and_vibrations": "B3LYP-D4 in PySCF, in a C-PCM continuum of water with SMD's radii (but at least 2 Å for metals), then converged the lowest candidates, followed each saddle downhill to both its ends by relaxations in short steps, and gave the vibrations, by differences of its forces. Its basis is def2-SVP on H to F, and def2-TZVP on heavier atoms without the main groups' f functions, with diffuse functions on N, chalcogens and halogens. Every structure, vibration and energy here is from DFT or beyond. ", "energies": "Final energies are single points by PySCF, in the def2-TZVPD basis with density fitting, in SMD's continuum of water at 25 °C, with SMD18's radii for Br and I and at least 2 Å for each metal. Elements past Kr have def2's scalar-relativistic core potentials, and there is no other relativity, no spin–orbit coupling and no counterpoise correction. The second continuum is C-PCM, with 1.2 times the van der Waals radii (1.32 Å for H, and at least 2.4 Å for metals) and no surface tensions. The values in a vacuum are on the same structures. There most ions with two or more negative charges don't bind their last electrons, which only the basis holds in. CCSD(T) is a composite estimate of its basis limit in a vacuum, with ωB97M-V's solvation energy added: Hartree–Fock in quadruple zeta, MP2's correlation extrapolated from triple and quadruple zeta (both by PySCF), and Psi4's DLPNO-CCSD(T) less its local MP2 in triple zeta, with its normal cut-offs, but for a tight one on pairs and looser ones on triples. The bases are jun-cc-pV(n+d)Z for H, B to F and Al to Cl, cc-pwCVnZ for the d block, and aug-cc-pwCVnZ less its highest diffuse shell for the heavier p block, with core potentials from Cu on. The d block's outer cores and the heavier p block's d shells are correlated, and other cores are frozen. On 14 small reactions of ours, the local approximation was 0.014 eV (0.6% of their mean size) from canonical CCSD(T) on average, and at most 0.04 eV (3%), and bound every complex a little too weakly.", "charges_and_bond_orders": "Charges, Wiberg's bond orders (both in intrinsic atomic orbitals) and frontier levels are ωB97M-V's in SMD. Atoms are numbered by their lines in that point's own structure, and angles are in degrees.", "free_energies": "A free energy adds to each method's energy the zero-point and thermal terms of a rigid rotor and harmonic oscillator, with Grimme's free-rotor entropy for soft modes, at 1 mol/L. Each state is the lowest arrangement that was found for it, with no symmetry number or entropy of conformers, so values are for one bond. Changes of conformer and of hydrogen bonds, the moves of protons away from an intermediate's centre or within the reactants' and products' complexes, and a metal's uptake of water are all taken to be fast.", "barriers_and_rates": "The barrier is the largest rise in free energy along the path, from the separate reactants, their complex, or any intermediate that is reached before that rise's top. B3LYP-D4, with estimated thermal terms, judges which minima off the path are so reached. But where such a minimum seemed deep enough to raise the barrier, and its way in lay within about 30 kJ/mol of that top, ωB97M-V at 25 °C settles it for all methods. Every method's barrier is along the path that is lowest by ωB97M-V, which needn't be its own lowest. Rates are Eyring's, with no tunnelling or recrossing. The continuum is that of pure water at 25 °C at every temperature, which is a rough stand-in for a hot or concentrated bath, and its own entropy is counted in the energy. Bringing molecules together costs a gas's entropy here, so a barrier from the separate reactants probably grows too fast with temperature, by roughly 15 kJ/mol in 100 K, and these rates give no reliable activation energy."}, "known_errors": "These calculations missed their check against measurements, in every method. On 31 measured rates of molecules in water, ωB97M-V's barriers are 13 kJ/mol (17%) off on average, which is over a hundredfold in rate. It orders 49 of 53 clearly different pairs of molecules' rates rightly, but its differences are about as far off as the measured ones are large. Against 19 etch rates of Si, Ge and their compounds, each taken as one site's barrier, it's 27 kJ/mol (30%) off, and orders only 16 of 21 clear pairs rightly, so it doesn't predict selectivities. Its 22 activation energies are 30 kJ/mol (51%) too low on average. No molecule tested an oxidation, fluoride's attack on Si, or any bond of Si or Ge but Si–O, and nothing tested HfO₂, ZrO₂, a low-k film or any III–V compound but AlN. For Si–O bonds, ωB97M-V's barriers are 13 kJ/mol (19%) too high on average for four methylsiloxanes with H₃O⁺ and OH⁻, but 30 (30%) too low against six etch rates of silica. H₃O⁺ has to stay beside the bond, and one of its own few waters attacks, so its barrier is probably higher than in a bath. Water's own path also runs in such a bath, so a barrier above water's doesn't mean that this etchant slows the step. In our own tests, three new searches in place of the one, with an earlier and less thorough way of following them up, moved 102 barriers by 4 kJ/mol (6%) on average, 13 of them by over 10, and by at most 26. Converging and vibrating the structures again in a triple-zeta basis on every atom moved 21 smaller cases' barriers by 1.2 kJ/mol (1.4%) on average, and by at most 4. The forces leave out the grid's response. Adding it, on a finer grid, moved 34 structures' free energies by 0.3 kJ/mol on average (0.4% of a typical barrier), and by at most 3.", "separate_reactants": {"about": "The zero of every level is the cluster alone at 1 mol/L, and the etchant together with its waters at 1 mol/L, each in the continuum.", "cluster": {"centre": "Si9", "centre's_charge": 1.97, "centre's_neighbours": [{"atoms": "Si9–O8", "group": "O(Si), which leaves", "length_ang": 1.641, "bond_order": 0.7, "charge": -1.02, "hydrogen_bonds_accepted": 0}, {"atoms": "Si9–O10", "group": "OH", "length_ang": 1.623, "bond_order": 0.78, "charge": -0.9, "hydrogen_bonds_accepted": 0, "angle_from_the_leaving_atom": 112}, {"atoms": "Si9–O11", "group": "OH", "length_ang": 1.623, "bond_order": 0.77, "charge": -0.9, "hydrogen_bonds_accepted": 0, "angle_from_the_leaving_atom": 112}, {"atoms": "Si9–O12", "group": "O(Si)", "length_ang": 1.641, "bond_order": 0.7, "charge": -1.03, "hydrogen_bonds_accepted": 0, "angle_from_the_leaving_atom": 105}], "highest_filled_eV": -11.566, "lowest_empty_eV": 0.391}, "etchant_with_its_waters": {"molecules": "H₃O⁺ + 3 H₂O", "highest_filled_eV": -12.24, "imaginary_modes_counted_as_real_per_cm": ["30i"]}}, "mechanism": "associative: the centre takes a new group, and the bond breaks afterwards", "lowest_path_found": [{"point": "the reactants' complex", "molecules": "Si₃H₆O₉ + H₃O⁺ + 3 H₂O", "energy_without_thermal_terms_by_ωB97M-V_kJ_per_mol": -57.3, "centre": "Si9", "centre's_charge": 1.96, "centre's_neighbours": [{"atoms": "Si9–O8", "group": "O(Si), which leaves", "length_ang": 1.647, "bond_order": 0.68, "charge": -1.02, "hydrogen_bonds_accepted": 0}, {"atoms": "Si9–O10", "group": "OH", "length_ang": 1.615, "bond_order": 0.8, "charge": -0.92, "hydrogen_bonds_accepted": 0, "angle_from_the_leaving_atom": 112}, {"atoms": "Si9–O11", "group": "OH", "length_ang": 1.623, "bond_order": 0.78, "charge": -0.9, "hydrogen_bonds_accepted": 0, "angle_from_the_leaving_atom": 111}, {"atoms": "Si9–O12", "group": "O(Si)", "length_ang": 1.644, "bond_order": 0.69, "charge": -1.02, "hydrogen_bonds_accepted": 0, "angle_from_the_leaving_atom": 105}]}, {"point": "saddle 1", "what": "Between the two ends of its descents, Si9–O14 forms.", "unstable_mode_per_cm": "101i", "that_mode_mostly_changes": ["Si9–O14"], "free_energy_at_25_C_kJ_per_mol": {"ωB97M-V": 73.0, "PBE0-D3(BJ)": 72.7, "r²SCAN-D4": 69.5, "LC-ωPBE-D3(BJ)": 77.0, "ωB97M-V in C-PCM": 76.0}, "energy_without_thermal_terms_by_ωB97M-V_kJ_per_mol": -8.0, "centre": "Si9", "centre's_charge": 1.92, "centre's_neighbours": [{"atoms": "Si9–O8", "group": "O(Si), which leaves", "length_ang": 1.675, "bond_order": 0.65, "charge": -1.03, "hydrogen_bonds_accepted": 0}, {"atoms": "Si9–O10", "group": "OH", "length_ang": 1.67, "bond_order": 0.67, "charge": -0.84, "hydrogen_bonds_accepted": 1, "angle_from_the_leaving_atom": 99}, {"atoms": "Si9–O11", "group": "OH", "length_ang": 1.635, "bond_order": 0.77, "charge": -0.9, "hydrogen_bonds_accepted": 0, "angle_from_the_leaving_atom": 98}, {"atoms": "Si9–O12", "group": "O(Si)", "length_ang": 1.645, "bond_order": 0.69, "charge": -1.02, "hydrogen_bonds_accepted": 0, "angle_from_the_leaving_atom": 102}, {"atoms": "Si9–O14", "group": "OH₂", "length_ang": 2.269, "bond_order": 0.22, "charge": -0.74, "hydrogen_bonds_accepted": 0, "angle_from_the_leaving_atom": 178}]}, {"point": "intermediate 1", "what": "an adduct", "molecules": "Si₃H₈O₁₀ + H₃O⁺ + 2 H₂O", "free_energy_at_25_C_kJ_per_mol": {"ωB97M-V": 63.6, "PBE0-D3(BJ)": 62.2, "r²SCAN-D4": 58.6, "LC-ωPBE-D3(BJ)": 67.3, "ωB97M-V in C-PCM": 64.5}, "energy_without_thermal_terms_by_ωB97M-V_kJ_per_mol": -24.1, "centre": "Si9", "centre's_charge": 1.9, "centre's_neighbours": [{"atoms": "Si9–O8", "group": "O(Si), which leaves", "length_ang": 1.66, "bond_order": 0.67, "charge": -1.02, "hydrogen_bonds_accepted": 0}, {"atoms": "Si9–O10", "group": "OH", "length_ang": 1.648, "bond_order": 0.74, "charge": -0.91, "hydrogen_bonds_accepted": 0, "angle_from_the_leaving_atom": 117}, {"atoms": "Si9–O11", "group": "OH₂", "length_ang": 2.099, "bond_order": 0.28, "charge": -0.7, "hydrogen_bonds_accepted": 0, "angle_from_the_leaving_atom": 84}, {"atoms": "Si9–O12", "group": "O(Si)", "length_ang": 1.701, "bond_order": 0.61, "charge": -1.03, "hydrogen_bonds_accepted": 0, "angle_from_the_leaving_atom": 98}, {"atoms": "Si9–O14", "group": "OH", "length_ang": 1.661, "bond_order": 0.71, "charge": -0.87, "hydrogen_bonds_accepted": 1, "angle_from_the_leaving_atom": 118}]}, {"point": "saddle 2", "what": "Between the two ends of its descents, H24 moves from O15 to O8.", "unstable_mode_per_cm": "324i", "that_mode_mostly_changes": ["O15–H24", "O8–H24"], "free_energy_at_25_C_kJ_per_mol": {"ωB97M-V": 85.0, "PBE0-D3(BJ)": 84.2, "r²SCAN-D4": 78.2, "LC-ωPBE-D3(BJ)": 86.1, "ωB97M-V in C-PCM": 83.2}, "energy_without_thermal_terms_by_ωB97M-V_kJ_per_mol": 7.5, "centre": "Si9", "centre's_charge": 1.9, "centre's_neighbours": [{"atoms": "Si9–O8", "group": "OH(Si), which leaves", "length_ang": 1.88, "bond_order": 0.42, "charge": -0.9, "hydrogen_bonds_accepted": 0}, {"atoms": "Si9–O10", "group": "OH", "length_ang": 1.655, "bond_order": 0.72, "charge": -0.89, "hydrogen_bonds_accepted": 0, "angle_from_the_leaving_atom": 87}, {"atoms": "Si9–O11", "group": "OH", "length_ang": 1.637, "bond_order": 0.77, "charge": -0.89, "hydrogen_bonds_accepted": 0, "angle_from_the_leaving_atom": 93}, {"atoms": "Si9–O12", "group": "O(Si)", "length_ang": 1.651, "bond_order": 0.67, "charge": -1.02, "hydrogen_bonds_accepted": 0, "angle_from_the_leaving_atom": 91}, {"atoms": "Si9–O16", "group": "OH₂", "length_ang": 1.867, "bond_order": 0.42, "charge": -0.69, "hydrogen_bonds_accepted": 0, "angle_from_the_leaving_atom": 178}], "other_changing_bonds": [{"atoms": "O8–H24", "length_ang": 1.144, "bond_order": 0.48}, {"atoms": "O15–H24", "length_ang": 1.285, "bond_order": 0.35}]}, {"point": "intermediate 2", "what": "an adduct", "molecules": "Si₃H₉O₁₀⁺ + 3 H₂O", "free_energy_at_25_C_kJ_per_mol": {"ωB97M-V": 84.4, "PBE0-D3(BJ)": 87.1, "r²SCAN-D4": 82.6, "LC-ωPBE-D3(BJ)": 88.8, "ωB97M-V in C-PCM": 81.0}, "energy_without_thermal_terms_by_ωB97M-V_kJ_per_mol": 5.2, "centre": "Si9", "centre's_charge": 1.91, "centre's_neighbours": [{"atoms": "Si9–O8", "group": "OH(Si), which leaves", "length_ang": 1.959, "bond_order": 0.36, "charge": -0.85, "hydrogen_bonds_accepted": 0}, {"atoms": "Si9–O10", "group": "OH", "length_ang": 1.648, "bond_order": 0.74, "charge": -0.9, "hydrogen_bonds_accepted": 0, "angle_from_the_leaving_atom": 86}, {"atoms": "Si9–O11", "group": "OH", "length_ang": 1.629, "bond_order": 0.79, "charge": -0.9, "hydrogen_bonds_accepted": 0, "angle_from_the_leaving_atom": 91}, {"atoms": "Si9–O12", "group": "O(Si)", "length_ang": 1.644, "bond_order": 0.68, "charge": -1.03, "hydrogen_bonds_accepted": 0, "angle_from_the_leaving_atom": 90}, {"atoms": "Si9–O16", "group": "OH₂", "length_ang": 1.844, "bond_order": 0.44, "charge": -0.69, "hydrogen_bonds_accepted": 0, "angle_from_the_leaving_atom": 178}]}, {"point": "saddle 3", "what": "Between the two ends of its descents, Si9–O8 breaks and H30 moves from O16 to O13.", "unstable_mode_per_cm": "117i", "that_mode_mostly_changes": ["O8–Si9"], "free_energy_at_25_C_kJ_per_mol": {"ωB97M-V": 88.4, "PBE0-D3(BJ)": 91.4, "r²SCAN-D4": 86.0, "LC-ωPBE-D3(BJ)": 94.5, "ωB97M-V in C-PCM": 84.6}, "energy_without_thermal_terms_by_ωB97M-V_kJ_per_mol": 11.9, "centre": "Si9", "centre's_charge": 1.93, "centre's_neighbours": [{"atoms": "Si9–O8", "group": "OH(Si), which leaves", "length_ang": 2.261, "bond_order": 0.21, "charge": -0.86, "hydrogen_bonds_accepted": 0}, {"atoms": "Si9–O10", "group": "OH", "length_ang": 1.637, "bond_order": 0.76, "charge": -0.9, "hydrogen_bonds_accepted": 0, "angle_from_the_leaving_atom": 81}, {"atoms": "Si9–O11", "group": "OH", "length_ang": 1.614, "bond_order": 0.82, "charge": -0.9, "hydrogen_bonds_accepted": 0, "angle_from_the_leaving_atom": 86}, {"atoms": "Si9–O12", "group": "O(Si)", "length_ang": 1.628, "bond_order": 0.7, "charge": -1.02, "hydrogen_bonds_accepted": 0, "angle_from_the_leaving_atom": 84}, {"atoms": "Si9–O16", "group": "OH₂", "length_ang": 1.775, "bond_order": 0.5, "charge": -0.71, "hydrogen_bonds_accepted": 0, "angle_from_the_leaving_atom": 177}], "other_changing_bonds": [{"atoms": "O13–H30", "length_ang": 1.408, "bond_order": 0.26}, {"atoms": "O16–H30", "length_ang": 1.075, "bond_order": 0.56}]}, {"point": "the products' complex", "molecules": "Si₃H₈O₁₀ + H₃O⁺ + 2 H₂O", "energy_without_thermal_terms_by_ωB97M-V_kJ_per_mol": -42.7, "centre": "Si9", "centre's_charge": 1.97, "centre's_neighbours": [{"atoms": "Si9–O8", "group": "OH(Si), which leaves", "length_ang": 3.656, "bond_order": 0, "charge": -0.9, "hydrogen_bonds_accepted": 1}, {"atoms": "Si9–O10", "group": "OH", "length_ang": 1.617, "bond_order": 0.79, "charge": -0.93, "hydrogen_bonds_accepted": 0}, {"atoms": "Si9–O11", "group": "OH", "length_ang": 1.625, "bond_order": 0.78, "charge": -0.91, "hydrogen_bonds_accepted": 0}, {"atoms": "Si9–O12", "group": "O(Si)", "length_ang": 1.626, "bond_order": 0.71, "charge": -1.02, "hydrogen_bonds_accepted": 0}, {"atoms": "Si9–O16", "group": "OH", "length_ang": 1.658, "bond_order": 0.68, "charge": -0.87, "hydrogen_bonds_accepted": 1}]}], "barrier": {"range_over_the_methods_kJ_per_mol": 9.9, "that_range_as_percent_of_ωB97M-V's_barrier": 11, "by_ωB97M-V_it_runs": "from the separate reactants to saddle 3", "its_parts_by_ωB97M-V_kJ_per_mol": {"energy_in_a_vacuum": -61.2, "the_continuum": 73.1, "zero_point_energy": 13.5, "thermal_enthalpy": -6.6, "minus_T_times_entropy": 69.5}, "the_same_rise_by_the_structures'_B3LYP-D4_kJ_per_mol": 84.3}, "rates": [{"barrier_by_ωB97M-V_kJ_per_mol": 88.4, "log10_of_the_rate_per_second_with_1_mol_per_L_of_etchant": {"ωB97M-V": -2.7, "PBE0-D3(BJ)": -3.2, "r²SCAN-D4": -2.3, "LC-ωPBE-D3(BJ)": -3.8, "ωB97M-V in C-PCM": -2.0}, "log10_of_the_dilute_rate_constant_from_the_separate_reactants_by_ωB97M-V_L_per_mol_s": -2.7}, {"celsius": 80, "barrier_by_ωB97M-V_kJ_per_mol": 100.5, "log10_of_the_rate_per_second_with_1_mol_per_L_of_etchant": {"ωB97M-V": -2.0, "PBE0-D3(BJ)": -2.4, "r²SCAN-D4": -1.7, "LC-ωPBE-D3(BJ)": -2.9, "ωB97M-V in C-PCM": -1.4}}, {"celsius": 160, "barrier_by_ωB97M-V_kJ_per_mol": 118.0, "log10_of_the_rate_per_second_with_1_mol_per_L_of_etchant": {"ωB97M-V": -1.3, "PBE0-D3(BJ)": -1.6, "r²SCAN-D4": -1.0, "LC-ωPBE-D3(BJ)": -2.0, "ωB97M-V in C-PCM": -0.9}}], "another_path": {"mechanism": "associative: the centre takes a new group, and the bond breaks afterwards", "points": ["the reactants' complex", "saddle 1", "intermediate 1", {"point": "saddle 4", "what": "Between the two ends of its descents, Si9–O8 breaks, H24 moves from O15 to O8 and H30 moves from O16 to O13.", "unstable_mode_per_cm": "578i", "that_mode_mostly_changes": ["O15–H24", "O8–H24"], "free_energy_at_25_C_kJ_per_mol": {"ωB97M-V": 92.7, "PBE0-D3(BJ)": 93.3, "r²SCAN-D4": 85.2, "LC-ωPBE-D3(BJ)": 96.0, "ωB97M-V in C-PCM": 92.1}, "energy_without_thermal_terms_by_ωB97M-V_kJ_per_mol": 15.7, "centre": "Si9", "centre's_charge": 1.9, "centre's_neighbours": [{"atoms": "Si9–O8", "group": "OH(Si), which leaves", "length_ang": 1.907, "bond_order": 0.41, "charge": -0.9, "hydrogen_bonds_accepted": 0}, {"atoms": "Si9–O10", "group": "OH", "length_ang": 1.639, "bond_order": 0.77, "charge": -0.92, "hydrogen_bonds_accepted": 0, "angle_from_the_leaving_atom": 92}, {"atoms": "Si9–O11", "group": "OH", "length_ang": 1.641, "bond_order": 0.76, "charge": -0.9, "hydrogen_bonds_accepted": 0, "angle_from_the_leaving_atom": 92}, {"atoms": "Si9–O12", "group": "O(Si)", "length_ang": 1.645, "bond_order": 0.67, "charge": -1.02, "hydrogen_bonds_accepted": 0, "angle_from_the_leaving_atom": 92}, {"atoms": "Si9–O16", "group": "OH₂", "length_ang": 1.879, "bond_order": 0.41, "charge": -0.69, "hydrogen_bonds_accepted": 0, "angle_from_the_leaving_atom": 179}], "other_changing_bonds": [{"atoms": "O8–H24", "length_ang": 1.182, "bond_order": 0.44}, {"atoms": "O15–H24", "length_ang": 1.243, "bond_order": 0.39}, {"atoms": "O16–H30", "length_ang": 1.022, "bond_order": 0.66}]}, "the products' complex"], "barrier_at_25_C_kJ_per_mol": {"ωB97M-V": 92.7, "PBE0-D3(BJ)": 93.3, "r²SCAN-D4": 85.2, "LC-ωPBE-D3(BJ)": 96.0, "ωB97M-V in C-PCM": 92.1}}, "net_reaction": {"about": "That bond's reaction with the neutral reagent, between separate molecules in the continuum with no explicit water, each at 1 mol/L but for water, which is pure. Against eight measured equilibria, ωB97M-V's net reactions are 28 kJ/mol (109%) too favourable for the four in which HF replaces a borate's OH, and 6 (47%) off on average for the rest.", "smiles": "O + O[Si]1(O)O[Si](O)(O)O[Si](O)(O)O1 >> O[Si](O)(O)O[Si](O)(O)O[Si](O)(O)O", "free_energy_at_25_C_kJ_per_mol": {"ωB97M-V": 20.5, "PBE0-D3(BJ)": 18.6, "r²SCAN-D4": 15.7, "LC-ωPBE-D3(BJ)": 23.6, "CCSD(T)": 23.6, "ωB97M-V in C-PCM": 18.5}, "energy_without_thermal_terms_by_ωB97M-V_kJ_per_mol": -15.9}, "other_saddles_or_held_points": {"about": "These are the structures' own B3LYP-D4 energies, with no thermal terms, above the reactants' complex. None is on the paths above.", "list": [{"between": ["the reactants' complex", "the products' complex"], "is_a_saddle": true, "energy_kJ_per_mol": 103.7, "changing_bonds_ang": ["O–Si 2.39", "Si–O 1.82"]}]}, "starts_in_the_search": 9623, "series": ["Rings of O and Si(OH)₂, in which what changes is the ring's size", "Si(OH)₂–O in the ring Si(OH)₂O(Si(OH)₂O)₂ with each etchant"], "structures_ang": {"the separate cluster": ["O -1.365 0.629 2.575", "Si -0.656 -0.377 1.513", "O -0.654 -1.864 2.163", "O 0.905 0.008 1.212", "Si 1.761 0.361 -0.142", "O 2.488 1.808 -0.048", "O 3.003 -0.659 -0.368", "O 0.673 0.294 -1.368", "Si -0.931 -0.030 -1.479", "O -1.759 1.186 -2.164", "O -1.233 -1.283 -2.465", "O -1.417 -0.318 0.061", "H -1.578 1.537 2.313", "H -1.453 -2.209 2.589", "H 1.957 2.606 0.093", "H 2.837 -1.610 -0.444", "H -1.753 2.063 -1.753", "H -0.822 -2.143 -2.287"], "the reactants' complex": ["O 1.282 -0.205 -1.786", "Si 1.641 0.756 -0.532", "O 3.033 1.506 -0.907", "O 0.447 1.858 -0.283", "Si -0.542 2.183 0.975", "O -0.525 3.732 1.448", "O -2.059 1.863 0.442", "O -0.094 1.175 2.179", "Si 0.912 -0.126 2.273", "O 0.108 -1.512 2.476", "O 1.888 -0.014 3.564", "O 1.746 -0.108 0.856", "O -2.484 -0.343 -0.974", "O 0.901 -2.802 -1.326", "O -1.135 0.040 -3.078", "O -1.251 -2.258 0.246", "H 1.186 -1.186 -1.635", "H 3.357 2.224 -0.342", "H 0.226 4.084 1.950", "H -2.830 2.173 0.944", "H -0.438 -1.836 1.715", "H 2.428 0.781 3.688", "H -2.014 -1.106 -0.480", "H -2.387 0.485 -0.419", "H -1.961 -0.173 -1.861", "H 1.625 -3.232 -0.842", "H 0.768 -3.341 -2.123", "H -0.212 0.052 -2.728", "H -1.284 0.918 -3.462", "H -0.510 -2.552 -0.344", "H -1.822 -3.034 0.367"], "saddle 1": ["O 0.894 -2.796 1.602", "Si 1.052 -1.574 0.545", "O 0.678 -2.165 -0.933", "O 2.561 -0.948 0.590", "Si 3.095 0.602 0.692", "O 4.128 0.818 1.935", "O 3.926 0.879 -0.680", "O 1.773 1.528 0.853", "Si 0.116 1.289 0.902", "O -0.306 2.083 -0.506", "O -0.181 2.012 2.338", "O 0.015 -0.351 0.812", "O -1.783 1.102 -2.346", "O -2.140 1.050 0.968", "O -3.181 -1.281 0.121", "O -1.605 -1.395 -2.179", "H 1.210 -2.692 2.513", "H 1.096 -2.977 -1.261", "H 3.777 0.876 2.837", "H 4.479 1.672 -0.752", "H 0.438 2.533 -0.940", "H -1.108 2.003 2.618", "H -1.702 0.053 -2.301", "H -2.504 0.177 0.652", "H -2.714 1.341 -2.184", "H -2.646 1.734 0.504", "H -1.217 1.506 -1.590", "H -2.963 -2.013 0.719", "H -2.697 -1.476 -0.710", "H -1.756 -1.885 -3.003", "H -0.737 -1.702 -1.814"], "intermediate 1": ["O -2.213 0.653 -3.629", "Si -1.675 0.343 -2.126", "O -2.898 -0.393 -1.319", "O -1.245 1.744 -1.372", "Si -0.019 1.990 -0.323", "O 0.764 3.314 -0.843", "O -0.562 2.167 1.220", "O 0.886 0.648 -0.275", "Si 0.980 -0.805 -1.072", "O 2.125 -0.939 -2.250", "O 2.651 -1.115 0.161", "O -0.395 -0.633 -2.059", "O -1.931 -1.679 1.028", "O 0.414 -2.159 -0.296", "O 1.743 -0.759 2.715", "O -0.809 -0.072 2.591", "H -1.680 1.198 -4.228", "H -3.785 -0.001 -1.327", "H 1.474 3.698 -0.305", "H -1.073 2.950 1.482", "H 1.777 -0.852 -3.150", "H 2.432 -0.937 1.113", "H 0.150 -0.379 2.669", "H -1.138 -2.021 0.548", "H -1.317 -0.737 1.939", "H 1.029 -2.639 0.277", "H -2.443 -1.218 0.329", "H 3.411 -0.551 -0.057", "H 1.898 -1.572 3.225", "H 2.221 -0.065 3.200", "H -0.774 0.821 2.134"], "saddle 2": ["O 2.557 -0.646 -1.117", "Si 1.312 -1.100 -0.191", "O 1.321 -2.720 -0.006", "O 1.349 -0.331 1.265", "Si 0.414 0.850 1.892", "O 1.369 2.118 2.202", "O -0.389 0.412 3.231", "O -0.666 1.207 0.659", "Si -1.561 -0.170 -0.257", "O -2.034 -0.746 1.220", "O -2.470 0.886 -1.116", "O -0.133 -0.749 -0.851", "O -1.155 -3.782 -0.918", "O 2.622 2.071 -1.403", "O 0.125 2.929 -0.859", "O -2.397 -1.553 -1.194", "H 2.671 0.327 -1.263", "H 2.133 -3.206 0.204", "H 1.055 2.840 2.767", "H -1.164 -0.153 3.053", "H -2.488 -1.601 1.250", "H -2.431 1.823 -0.872", "H -0.264 -3.565 -0.566", "H -0.311 2.047 -0.032", "H -1.556 -4.373 -0.260", "H 3.253 2.461 -0.774", "H 2.940 2.348 -2.279", "H 0.159 3.805 -0.439", "H 1.065 2.687 -1.093", "H -1.962 -2.479 -1.093", "H -3.364 -1.642 -1.161"], "intermediate 2": ["O 2.425 -0.261 -1.757", "Si 1.409 -0.973 -0.720", "O 1.549 -2.594 -0.809", "O 1.663 -0.410 0.805", "Si 0.971 0.793 1.660", "O 1.803 2.173 1.583", "O 0.793 0.452 3.230", "O -0.515 0.973 0.891", "Si -1.486 -0.411 -0.098", "O -1.544 -1.224 1.335", "O -2.630 0.663 -0.537", "O -0.158 -0.663 -1.032", "O -0.930 -3.797 -1.415", "O 2.885 2.319 -0.925", "O -1.995 3.048 0.857", "O -2.358 -1.719 -1.063", "H 2.656 0.682 -1.566", "H 2.414 -3.032 -0.811", "H 2.232 2.365 0.710", "H 0.201 -0.269 3.496", "H -1.933 -2.111 1.325", "H -2.614 1.569 -0.171", "H -0.945 -4.115 -2.332", "H -1.008 1.861 0.973", "H -0.003 -3.513 -1.251", "H 3.829 2.550 -0.920", "H 2.468 2.984 -1.498", "H -1.633 3.859 0.463", "H -2.428 3.319 1.684", "H -1.830 -2.593 -1.237", "H -3.288 -1.926 -0.872"], "saddle 3": ["O 2.416 -0.337 -1.724", "Si 1.397 -0.987 -0.651", "O 1.483 -2.616 -0.703", "O 1.676 -0.388 0.848", "Si 1.063 0.875 1.691", "O 1.998 2.190 1.554", "O 0.974 0.576 3.284", "O -0.425 1.081 1.001", "Si -1.558 -0.497 -0.157", "O -1.602 -1.193 1.325", "O -2.598 0.678 -0.535", "O -0.165 -0.655 -0.984", "O -0.942 -3.731 -1.587", "O 3.007 2.238 -1.003", "O -2.234 2.991 0.922", "O -2.366 -1.757 -1.111", "H 2.689 0.602 -1.563", "H 2.335 -3.079 -0.677", "H 2.401 2.339 0.663", "H 0.332 -0.074 3.608", "H -2.008 -2.072 1.385", "H -2.571 1.551 -0.083", "H -0.900 -3.931 -2.537", "H -0.964 1.905 1.137", "H -0.026 -3.478 -1.327", "H 3.956 2.441 -1.041", "H 2.586 2.898 -1.578", "H -2.039 3.841 0.495", "H -2.812 3.197 1.675", "H -1.797 -2.638 -1.349", "H -3.306 -1.968 -0.978"], "the products' complex": ["O 0.939 -0.127 2.597", "Si -0.667 -0.300 2.313", "O -1.379 -0.664 3.726", "O -0.794 -1.494 1.232", "Si -0.570 -2.196 -0.218", "O 0.980 -2.644 -0.430", "O -1.534 -3.508 -0.205", "O -1.035 -1.137 -1.382", "Si -1.526 2.016 0.403", "O -2.197 1.226 -0.838", "O -2.471 3.236 0.913", "O -1.312 1.060 1.700", "O 0.747 -0.247 -3.204", "O 1.820 1.147 -1.274", "O 2.580 -0.583 0.449", "O -0.054 2.575 -0.117", "H 1.246 0.515 3.255", "H -2.344 -0.629 3.809", "H 1.676 -1.994 -0.175", "H -1.660 -4.014 -1.022", "H -1.831 0.338 -1.086", "H -2.696 3.958 0.307", "H -0.392 -0.889 -2.094", "H 0.361 0.273 -3.929", "H 1.348 -0.883 -3.627", "H 2.156 0.469 -0.577", "H 1.425 0.629 -2.050", "H 2.144 -0.388 1.314", "H 3.533 -0.649 0.620", "H 0.421 3.212 0.441", "H 1.084 1.694 -0.851"], "saddle 4": ["O 3.249 -2.097 -0.713", "Si 1.847 -1.594 -0.074", "O 1.144 -2.868 0.660", "O 2.078 -0.311 0.923", "Si 1.432 1.185 0.973", "O 2.561 2.335 0.795", "O 0.647 1.480 2.369", "O 0.268 1.245 -0.205", "Si -0.556 -0.111 -1.262", "O -1.777 -0.295 -0.184", "O -0.694 0.900 -2.547", "O 0.772 -1.078 -1.167", "O -1.017 -3.705 -1.053", "O -2.126 1.523 1.920", "O -1.300 3.080 -0.048", "O -1.324 -1.463 -2.317", "H 3.882 -1.455 -1.071", "H 1.647 -3.471 1.227", "H 3.227 2.270 0.093", "H 1.133 1.698 3.179", "H -1.870 0.317 0.579", "H -0.330 1.792 -2.453", "H -0.319 -3.555 -0.380", "H -0.435 2.194 -0.155", "H -1.805 -3.964 -0.550", "H -1.275 1.498 2.405", "H -2.831 1.466 2.582", "H -1.814 2.757 0.741", "H -0.903 3.935 0.194", "H -1.265 -2.376 -1.863", "H -2.245 -1.330 -2.598"]}, "run_times": ["search by a learned potential (OrbMol-v2) plus a model of solvation (31 atoms): 807 s on 32 vCPUs (AMD EPYC).", "convergence of saddles, with the descents to their ends, by B3LYP-D4 in C-PCM water, in PySCF, 5 runs (31 atoms): 914 to 1,309 s each on 16 vCPUs (AMD EPYC, Intel Xeon).", "relaxation of the lowest candidates by B3LYP-D4 in C-PCM water, in PySCF, 5 runs (31 atoms): 50 to 729 s each on 16 vCPUs (AMD EPYC, Intel Xeon).", "vibrations by B3LYP-D4 in C-PCM water, in PySCF, 8 runs (31 atoms): 770 to 1,186 s each on 32 vCPUs (AMD EPYC, Intel Xeon).", "def2-TZVPD single points in PySCF, in four functionals in SMD water, and in ωB97M-V also in C-PCM and a vacuum, 10 runs (31 atoms): 996 to 1,395 s each on 8 vCPUs (AMD EPYC, Intel Xeon).", "search by a learned potential (OrbMol-v2) plus a model of solvation, 3 runs (13 to 21 atoms): 208 to 370 s each on 16 vCPUs (AMD EPYC).", "relaxation of the lowest candidates by B3LYP-D4 in C-PCM water, in PySCF, 2 runs (18 to 21 atoms): 307 to 318 s each on 8 vCPUs (AMD EPYC, Intel Xeon).", "vibrations by B3LYP-D4 in C-PCM water, in PySCF, 2 runs (18 to 21 atoms): 347 to 571 s each on 16 vCPUs (AMD EPYC).", "relaxation of the lowest candidates by B3LYP-D4 in C-PCM water, in PySCF, 2 runs (3 to 13 atoms): 17 to 107 s each on 4 vCPUs (AMD EPYC).", "vibrations by B3LYP-D4 in C-PCM water, in PySCF, 2 runs (3 to 13 atoms): 7 to 149 s each on 4 vCPUs (AMD EPYC, Intel Xeon).", "search by a learned potential (OrbMol-v2) plus a model of solvation (3 atoms): 10 s on 4 vCPUs (AMD EPYC).", "def2-TZVPD single points in PySCF, in four functionals in SMD water, and in ωB97M-V also in C-PCM and a vacuum, 4 runs (3 to 21 atoms): 18 to 960 s each on 4 vCPUs (AMD EPYC)."]}